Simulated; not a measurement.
{"material": "amorphous Zr₆₄Y₃₆ oxynitride with 20% N", "nominal_atomic_percent": {"N": 12.47, "O": 49.86, "Y": 13.56, "Zr": 24.11}, "how_its_cells_were_made": "The learned potential PET-MAD-S 1.6 cooled 6 melts of about 100 atoms (starting temperature 4200 to 4400 K) at 92 to 290 K/ps, with its pressure corrected to DFT's, to 45% of their starting temperature, and then to 300 K in a few ps. VASP, in r²SCAN+rVV10 without spin, then relaxed each glass's atoms and volume at 0 K. Springs kept the hot anions from pairing. So fast a quench leaves more disorder than a real glass has, and the composition may really crystallise or unmix.", "cell": "Number 1 of 6. One cell's values scatter about the glass's.", "atoms_in_the_cell": {"N": 12, "O": 51, "Y": 14, "Zr": 24}, "structure": {"method": "A learned potential's quench, last relaxed in r²SCAN+rVV10 by our DFT code.", "cubic_cell_side_angstrom": 11.13, "positions_angstrom": {"N": [[7.0, 7.45, 2.57], [6.64, 9.18, 5.57], [9.71, 8.32, 0.37], [4.99, 3.84, 5.56], [7.45, 7.76, 8.12], [7.72, 3.95, 9.07], [10.08, 9.88, 7.6], [11.02, 6.11, 1.46], [10.45, 4.9, 5.95], [4.22, 5.54, 2.74], [2.55, 5.48, 0.05], [1.35, 0.02, 7.03]], "O": [[9.95, 1.94, 8.04], [3.42, 0.83, 4.95], [3.91, 0.81, 0.77], [9.59, 10.87, 4.81], [1.47, 10.94, 1.51], [1.38, 10.26, 9.64], [6.32, 1.16, 5.45], [7.78, 3.27, 6.51], [4.95, 2.24, 8.11], [9.33, 5.4, 3.41], [5.52, 5.61, 8.13], [5.12, 0.63, 3.16], [2.01, 3.02, 1.07], [9.64, 0.13, 10.16], [1.34, 9.75, 4.13], [7.23, 6.07, 5.55], [9.84, 8.0, 3.34], [5.7, 2.89, 1.65], [7.01, 10.12, 1.8], [2.34, 1.89, 9.14], [4.15, 9.23, 3.99], [6.08, 0.7, 10.33], [1.56, 7.43, 3.13], [7.03, 9.15, 10.55], [10.31, 6.56, 8.56], [1.6, 8.45, 0.55], [4.51, 6.72, 5.18], [9.96, 2.93, 1.87], [7.63, 1.66, 3.13], [0.55, 1.59, 3.69], [2.3, 4.99, 8.33], [9.51, 2.56, 4.77], [0.91, 4.47, 3.44], [4.27, 10.67, 7.04], [8.02, 5.51, 0.56], [7.43, 0.32, 8.02], [1.99, 7.7, 8.92], [0.04, 4.11, 10.26], [1.92, 6.14, 5.24], [7.94, 1.53, 0.64], [4.15, 3.45, 10.5], [4.52, 8.23, 7.96], [4.12, 8.98, 1.09], [5.35, 6.82, 10.88], [1.92, 8.55, 6.44], [3.62, 3.03, 3.31], [10.63, 7.74, 5.81], [2.09, 3.32, 5.85], [9.61, 10.58, 2.14], [3.93, 10.46, 9.6], [6.95, 4.25, 3.57]], "Y": [[3.8, 6.46, 9.28], [6.04, 9.97, 8.67], [8.02, 1.66, 9.59], [0.35, 7.07, 10.54], [7.85, 3.56, 1.58], [7.15, 6.07, 9.7], [3.0, 7.03, 1.5], [1.07, 6.5, 7.19], [8.05, 9.3, 3.73], [0.3, 9.19, 2.2], [8.38, 1.03, 6.27], [2.65, 0.99, 2.95], [3.09, 1.64, 6.85], [9.79, 4.13, 8.29]], "Zr": [[5.06, 10.66, 5.13], [6.02, 7.49, 6.64], [2.74, 8.11, 4.66], [2.66, 10.18, 0.16], [9.08, 6.8, 1.69], [6.05, 3.77, 7.46], [5.71, 2.49, 4.03], [9.32, 8.03, 7.46], [8.73, 10.07, 0.31], [11.07, 6.36, 4.06], [2.7, 9.61, 8.06], [4.25, 1.51, 9.93], [3.86, 3.91, 1.39], [8.56, 4.51, 5.1], [9.67, 1.26, 3.09], [5.99, 6.1, 3.76], [0.36, 3.24, 4.92], [0.33, 4.16, 1.37], [3.36, 4.65, 4.69], [6.12, 0.83, 1.37], [2.04, 3.82, 9.91], [6.0, 8.37, 0.96], [11.09, 0.21, 8.64], [0.21, 9.97, 5.79]]}}, "density": {"method": "The volume that VASP's r²SCAN+rVV10 gave after the learned potential's quench.", "known_error": "It was 4% from the measured density (root mean square) in 45 oxide glasses and dense films.", "g_per_cm3": 5.32}, "thermal_conductivity": {"method": "Calculated by the harmonic theory of Allen and Feldman, in r²SCAN+rVV10 without spin, by our plane-wave PAW DFT code. That relaxed the cell's atoms again at its volume, to 0.003 eV/Å, and found its force constants by perturbation theory, at 500 eV and Γ. They were interpolated to 4×4×4 wavevectors, with the long-ranged forces of the Born charges. A mode's diffusivity sums its couplings to the others by the heat flux, and we gave that sum's delta function a Gaussian's standard deviation of 1.1 meV, which is four spacings of the lower half of the modes. The modes have Bose–Einstein statistics, and the structure is frozen at every temperature. Anharmonicity, the long free paths of sound waves, any electrons' heat and a film's interfaces are left out.", "known_error": "It usually reads low, and it failed its check on films. For about 55 bulk oxide glasses at room temperature, it gave a median 0.8 of the measured value, and 0.65 to 1.1 for eight in ten. About a quarter of those were measured as diffusivities, which we multiplied by our own heat capacities. For 19 oxide and nitride films the median was 0.8 too, but that range was 0.5 to 1.6, and it predicted the changes between one laboratory's films no better than assuming none. In–Zn and In–Ga–Zn oxides read 0.45 to 0.75, and no oxide of Hf or Zr could be checked. Other temperatures are nearly unchecked, and the cold values can be much lower still, as Si₃N₄'s was at 100 K.", "at_300_k_w_per_m_k": 0.946, "along_x_y_and_z_at_300_k_w_per_m_k": [0.951, 0.946, 0.941], "by_temperature_w_per_m_k": {"100 K": 0.48, "150 K": 0.667, "200 K": 0.796, "250 K": 0.885, "300 K": 0.946, "400 K": 1.02, "500 K": 1.06, "600 K": 1.08}}, "dielectric_response": {"method": "Perturbation theory in r²SCAN+rVV10 by our DFT code, on a shifted 2×2×2 mesh, with the ions' part from the harmonic modes at Γ. One soft mode can dominate that part in a cell.", "known_error": "These weren't themselves checked against measurements. In 356 oxide cells both constants were a median 2% above those of a method in VASP, whose static constant erred by about 25% against measured oxides. That one was 1.6 to 1.8 times too high for five of nine films with much La or Zr, and only 0.4 to 0.6 of the four highest measured constants, those of Nb₂O₅, SrTa₂O₆, LaLuO₃ and a bismuth borate.", "electronic_dielectric_constant": 4.97, "static_dielectric_constant": 26.3, "mean_born_charges_e": {"N": -3.17, "O": -2.62, "Y": 3.87, "Zr": 4.89}}, "notes_on_the_results": {"remarks": ["1 of the 6 melts showed Bragg peaks at first, and ended amorphous only when cooled again, faster."]}, "run_times": ["r²SCAN+rVV10 relaxation, perturbation theory with a field and Allen–Feldman sums in our DFT code (101 atoms): 616 s on 16 vCPUs (AMD EPYC)."]}